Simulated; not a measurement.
{"formula": "MgMo6S8", "space_group": "R-3", "property": "Bader charges", "method": {"name": "r²SCAN, with Bader's analysis of the density", "program": "our DFT code", "known_error": "In our tests on over 100 crystals, our DFT code's and VASP's mean charges of an element differed by 0.01 e in the median, and by about 0.3 e at most, in perchlorates, where our DFT code's match a calculation with all the electrons."}, "notes": ["Sites are numbered by element in the order of the structure's list, and are given only where an element's atoms differ by 0.05 e or more.", "A Bader charge is not an oxidation state: in a salt it's usually smaller, and in an alloy it also counts how the atoms share the space.", "Our own script averages the atoms' charges, and gives any maximum of the density on a bond between two like atoms of a non-metal or metalloid to those atoms.", "Electrons between the atoms, as in an electride, count as an atom's unless the density has a maximum there."], "structure": {"cell": {"a": 9.354, "c": 10.824}, "sites": [["Mg", "3a", 0, 0, 0], ["Mo", "18f", 0.0171, 0.1723, 0.3969], ["S", "6c", 0, 0, 0.2237], ["S", "18f", 0.011, 0.3834, 0.2532]], "relaxed_in": "r²SCAN", "starting_structure": "a guess, made by putting other elements into another crystal's structure, and relaxing or resizing it with learned potentials"}, "values": {"mean_charges_e": {"Mg": 1.7, "Mo": 1.02, "S": -0.98}, "charges_of_unlike_sites_e": {"S1": -1.04, "S2": -0.96}, "mean_basin_volumes_Å3": {"Mg": 7.3, "Mo": 13.1, "S": 23.5}}, "ground_state": {"method": "r²SCAN", "program": "our DFT code", "energy_above_hull_meV_per_atom": 31, "magnetic_order": "none"}, "notes_on_the_results": {"notes": ["The remaining notes are on the crystal's structure and ground state.", "Another structure of this formula, one from the Materials Project in space group P-1, lies 23 meV per atom below the crystal.", "The ground state's Fermi level lies about 0.4 eV below a gap of about 1.1 eV, with 2 holes between them for every 15 atoms."]}, "run_times": {"this_property": ["Our DFT code, r²SCAN single point with Bader charges (15 atoms, 324 k-points): 13 s on 16 vCPUs (AMD EPYC)."]}}